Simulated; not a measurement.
{"formula": "K5BrCl4", "space_group": "R-3m", "property": "orbital make-up of the electronic states", "method": {"name": "r²SCAN+rVV10, with Löwdin's projections of the states", "program": "our DFT code", "known_error": "In our tests on 61 crystals, our DFT code and VASP agreed within 0.05 eV on a centre and 1 point on a share nine times in ten, but another choice of orbitals often changes a share by 10 to 60% of itself, and typically moves a centre by 0.1 eV, or by 0.3 for an early metal's d and 0.7 for a metal's p."}, "notes": ["Our DFT code projects the states on free atoms' orbitals, made orthogonal by Löwdin's method, and our own script averages over energy, so counts and shares are approximate.", "A shell's centre is the mean energy of the middle 80% of its filled states, over all its element's atoms, and its marks are the means around their 10% and 90% points. Its count includes its share of the bonds, so a formally empty shell has one too.", "Energies are from the valence-band top, and states are counted down to −17 eV. A shell may have gaps between its marks, so its centre is a mean and needn't be a level. Weight in a distant band can pull a mark far out, and the centre too.", "The shares of the highest filled and the lowest empty state are means over any states that are degenerate with them. Those within 0.3 eV can differ, since a flatter band nearby can outweigh that state.", "These states are calculated without spin–orbit coupling, which would split Br 4p.", "The remaining notes are on the crystal's structure and ground state.", "The gap of a halide in r²SCAN+rVV10 is typically 25 to 35% too narrow, by our tests."], "caution": "Some of these results are doubtful; see the notes after them.", "structure": {"cell": {"a": 4.45, "c": 54.54}, "sites": [["K", "3a", 0, 0, 0], ["K", "6c", 0, 0, 0.2027], ["K", "6c", 0, 0, 0.3986], ["Br", "3b", 0, 0, 0.5], ["Cl", "6c", 0, 0, 0.098], ["Cl", "6c", 0, 0, 0.3007]], "relaxed_in": "r²SCAN+rVV10", "starting_structure": "a calculated one from the Materials Project"}, "values": {"filled_shells": {"K 3p": {"electrons_per_atom": 6.0, "centre_eV": -11.37, "lower_mark_eV": -11.5, "upper_mark_eV": -11.2}, "Br 4p": {"electrons_per_atom": 5.8, "centre_eV": -0.45, "lower_mark_eV": -1.0, "upper_mark_eV": -0.1}, "Cl 3p": {"electrons_per_atom": 5.8, "centre_eV": -1.0, "lower_mark_eV": -1.4, "upper_mark_eV": -0.7}}, "shares_within_0.3_eV_of_the_valence_band_top_percent": {"Br 4p": 97, "Cl 3p": 2, "the rest": 1}, "shares_within_0.3_eV_of_the_conduction_band_bottom_percent": {"Cl 3p": 1, "the rest": 98}, "shares_of_the_highest_filled_state_percent": {"Br 4p": 97, "Cl 3p": 3, "the rest": 1}, "shares_of_the_lowest_empty_state_percent": {"the rest": 100}}, "ground_state": {"method": "r²SCAN+rVV10", "program": "our DFT code", "energy_above_hull_meV_per_atom": 2, "magnetic_order": "none"}, "notes_on_the_results": {"notes": ["The highest energy at which K 3p holds most of the states is −11.07 eV, and the next band begins 9.40 eV above that.", "The rest of the states lies in shells that aren't named, such as most elements' outer s, or in no orbital, as between the atoms. At the conduction-band bottom it is so large that the named shells are a poor description. Most metals' empty p shells aren't projected on, so their neighbours' counts and shares take in part of that weight."]}, "run_times": {"this_property": ["Our DFT code, r²SCAN+rVV10 single point with density of states (10 atoms, 7×7×7 k-mesh, 15×15×15 k-mesh for the density of states): 90 s on 16 vCPUs (Intel Xeon)."]}}